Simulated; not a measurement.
{"formula": "Mg5Pd6As", "space_group": "Cmmm", "property": "plasma frequency and Fermi velocity", "method": {"name": "r²SCAN", "program": "The DFT code and BoltzTraP2 26.3.1", "known_error": "In our tests on 28 metals, its plasma frequencies missed the measured ones by 13% in the median and were mostly too high, most of all in the magnets Fe and FeSn, at 1.7 and 2.6 times the measured."}, "notes": ["BoltzTraP2 interpolated the bands from 3381 irreducible k-points. The sums over the Fermi surface are at 300 K, without spin–orbit coupling. The plasma frequency is Drude's, unscreened. All electrons are taken to have one mean free path λ, which isn't calculated. Correlations that make electrons heavier are left out."], "values": {"plasma_frequency_eV": 4.86, "rms_fermi_velocity_1e5_m_per_s": 6.19, "resistivity_times_mean_free_path_1e-16_ohm_m2": 13.9, "lowest_plasma_frequency_eV": 4.56, "highest_plasma_frequency_eV": 5.03, "resistivity_times_mean_free_path_along_best_axis_1e-16_ohm_m2": 13.1, "resistivity_times_mean_free_path_along_worst_axis_1e-16_ohm_m2": 14.4}, "structure": {"cell": {"a": 4.484, "b": 13.452, "c": 6.222}, "sites": [["Mg", "2a", 0, 0, 0], ["Mg", "4i", 0, 0.3308, 0], ["Mg", "4j", 0, 0.3312, 0.5], ["Pd", "4l", 0, 0.5, 0.2536], ["Pd", "8n", 0, 0.1634, 0.255], ["As", "2d", 0, 0, 0.5]], "relaxed_in": "r²SCAN", "starting_structure": "a calculated one from the Alexandria database"}, "ground_state": {"method": "r²SCAN", "program": "dft", "energy_above_hull_meV_per_atom": 36, "magnetic_order": "none"}, "notes_on_the_results": {"notes": ["The plasma frequency is 5.03 eV along b, 4.97 along a and 4.56 along c, with a root mean square of 4.86. On their own k-mesh, these sums have 0.37 states per eV and atom at the Fermi level.", "The resistivity times λ is 13.1 × 10⁻¹⁶ Ω m² along a, 14.2 along b and 14.4 along c, with a harmonic mean of 13.9."]}, "run_times": {"this_property": ["r²SCAN single point with band energies, 13 runs (12 atoms, 240 k-points): from 6 s (bands at 192 k-points) to 30 s (bands at 845 k-points) on 16 vCPUs, summing to 4.5 min.", "BoltzTraP2, band interpolation and Boltzmann transport, 4 runs (12 atoms, 7 bands): from 6 s (83 irreducible k-points) to 12 s (1,222 irreducible k-points) on 4 vCPUs (Intel Xeon), summing to 35 s.", "BoltzTraP2, band interpolation and Boltzmann transport (12 atoms, 7 bands, 3,381 irreducible k-points): 48 s on 32 vCPUs (AMD EPYC).", "Together these used 1.7 vCPU-hours."]}}